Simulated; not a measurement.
{"formula": "Ho2Ni2Al", "space_group": "Immm", "property": "optical response and colour of a metal", "method": {"name": "r²SCAN", "program": "our DFT code", "known_error": "In our tests on 21 metals, its reflectance near 633 nm missed the measured one by 4 percentage points in the median, but by 19 to 28 in copper, TiN and AuAl₂, and in an earlier test by 38 in VN."}, "notes": ["The spectrum is that of independent particles, without local fields or spin–orbit coupling. The free electrons' damping isn't calculated, but taken as 0.1 eV. The transitions between bands are smeared by 0.1 eV, and their lifetimes, which would smooth peaks and dips, are left out.", "A reflectance is a flat surface's at normal incidence, and the colour is that of its mirror reflection in daylight. They and ε are means over polarisations. The film is free-standing and has that mean ε, and the sunlight is AM1.5G. The sphere is far smaller than the wavelength, and a value for a range is a mean over photon energy.", "The 4f electrons of Ho are held in the core, so every transition from or to them is missing.", "The lowest plasmon is taken as the first energy at which ε₁ rises through zero with an ε₂ under 2, or under 5 if that zero is sharp. The strongest peak of energy loss can lie far higher. Over 8 eV ε₁ often grazes zero, so the plasmon can be many eV wide, and another zero could have counted. Its energy hasn't been tested against measurement.", "The remaining notes are on the crystal's structure and ground state.", "Ho is calculated as trivalent, with its 4f electrons held in the core, so their moment and levels are left out. Its PAW file is pslibrary's, regenerated with an added f projector that was set by agreement with VASP."], "caution": "The crystal's structure or ground state is in some doubt; see the notes after the results.", "values": {"unscreened_plasma_energy_of_free_electrons_eV": 4.02, "least_unscreened_plasma_energy_over_polarisations_eV": 2.82, "polarisation_of_plasmon_and_onset": "along a", "lowest_plasmon_eV": 14.63, "interband_onset_eV": null, "reflectance_percent": {"450 nm": 52, "550 nm": 55, "633 nm": 56, "650 nm": 56}, "permittivity_at_633_nm": {"ε1": -1.8, "ε2": 19}, "interband_ε2": {"0.5 eV": 68, "0.75 eV": 47, "1 eV": 35, "1.25 eV": 30, "1.5 eV": 22, "2 eV": 18, "3 eV": 12, "5 eV": 5.9}, "plasmonic_quality_−ε1/ε2_at_633_nm": 0.1, "colour_CIELAB": {"L*": 79, "a*": 0, "b*": 2, "C*": 2}, "sunlight_absorbed_by_an_opaque_piece_percent": 39, "daylight_through_a_10_nm_film_percent": 25, "width_of_hyperbolic_range_eV": 0.0, "absorption_of_a_small_sphere_in_water_um2_per_um3": {"400 to 700 nm": 19, "700 to 1350 nm": 5.4}, "mean_interband_ε2_from_800_to_2500_nm": 38}, "structure": {"cell": {"a": 4.148, "b": 5.338, "c": 8.211}, "sites": [["Ho", "4i", 0, 0, 0.2977], ["Ni", "4g", 0, 0.2665, 0], ["Al", "2b", 0, 0.5, 0.5]], "relaxed_in": "r²SCAN", "starting_structure": "a calculated one from the Materials Project"}, "ground_state": {"method": "r²SCAN", "program": "our DFT code", "energy_above_hull_meV_per_atom": 0, "magnetic_order_without_4f_moments": "none"}, "notes_on_the_results": {"notes": ["The free electrons' plasma energy is 4.02 eV (5.1 along a, 2.8 along b and 3.9 along c). The plasmon is given for light polarised along a, where the crystal conducts best. With the transitions between bands, the lowest plasmon lies at 14.63 eV, where that polarisation's ε₁ rises through zero and ε₂, with the free electrons' part, is 0.51.", "For light polarised along a, the ε₂ of the transitions between bands is already over 1 at 0.3 eV, the lowest energy that is looked at, so no onset is given. A clear window, in which it stays under 1 just above the plasmon, is looked for only where the plasmon lies under 5 eV.", "At 633 nm, by axis, ε is −6.1 + 11i along a, 1.6 + 28i along b and −1.1 + 16i along c. Depending on the polarisation, it reflects 58% along a, 58% along b and 51% along c, a contrast of 7 points.", "The absorption of a small sphere of it in water has no strong, clear peak between 0.5 and 5 eV, but rises to 84 μm² per μm³ by 5 eV. The sphere's plasmon needs ε₁ near −3.5 and a small ε₂.", "From 1.49 eV to 2.00 eV, ε₁ is negative for one polarisation and positive for another, and that is the widest of several such stretches. But to count as hyperbolic it has to be larger in size than ε₂ in both, and no such range is 0.05 eV wide. Within that stretch it comes nearest at 1.88 eV, where ε is −7.3 + 12i along a, 2.9 + 26i along b and −1.5 + 17i along c.", "The remaining notes are on the crystal's structure and ground state.", "Learned potentials relaxed some other structures of this formula and put them higher, and DFT didn't calculate them, so one may still be lower."]}, "run_times": {"this_property": ["Our DFT code, r²SCAN single point with independent-particle optics (5 atoms, 768 k-points, 48 empty bands): 12 min on 4 vCPUs (AMD EPYC)."]}}